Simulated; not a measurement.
{"formula": "Cu2HgGeS4", "space_group": "Pmn2_1", "property": "point defect", "of": {"defect": "Cu vacancy"}, "method": {"name": "HSE06 supercell at one k-point, with the atoms held where r²SCAN left them after a search in PBEsol, and corrected for its size", "program": "VASP 6.6.1, with our DFT code for the band gap and the permittivities, and pydefect 0.10.1 for the correction", "known_error": "This sort of defect wasn't checked systematically, but donors' levels deeper than 0.1 eV were 0.3 eV from measured ones on average, and anion vacancies' 0.5 eV."}, "notes": ["A shallow level's depth isn't the hybrid's own, since the model takes its mass and permittivity from the study in r²SCAN.", "The remaining notes are on the crystal's structure and ground state.", "r²SCAN puts Cu's and Ag's filled d levels too high, so such a compound's gap is typically 0.6 to 1.1 eV too narrow, and can close."], "caution": "Some of these results are doubtful; see the notes after them.", "values": {"host_band_gap_eV": 1.19, "stable_charges": [0, -1], "transition_levels": [{"charges": "0/-1", "above_valence_band_eV": 0.05, "below_conduction_band_eV": 1.13, "kind": "shallow acceptor"}]}, "structure": {"cell": {"a": 7.704, "b": 6.544, "c": 6.316}, "sites": [["Cu", "4b", 0.2495, 0.1698, 0], ["Hg", "2a", 0, 0.3448, 0.4947], ["Ge", "2a", 0, 0.6776, 0.0033], ["S", "2a", 0, 0.3432, 0.091], ["S", "2a", 0, 0.7088, 0.6479], ["S", "4b", 0.2297, 0.8446, 0.1382]], "relaxed_in": "r²SCAN", "starting_structure": "a calculated one from the Materials Project"}, "ground_state": {"method": "r²SCAN", "program": "our DFT code", "energy_above_hull_meV_per_atom": 1, "magnetic_order": "none"}, "notes_on_the_results": {"notes": ["Charges from +1 to −1 were calculated, in a supercell of 64 atoms whose images lie 11.9 Å apart. There, at one mean-value k-point, away from Γ, VASP relaxed six defect structures with PBEsol, and then, with r²SCAN, the best at each charge that the defect held. A relaxation stops, often at its first step in the second functional, once it is predicted to gain under 4 meV more in the first or 8 meV in the second, and that gain is counted. One that runs out of steps may have up to 50 meV left. The size correction (after Kumagai and Oba) uses a static permittivity of 11.6 to 15.2 by axis, from our DFT code's perturbation theory with r²SCAN. That functional gives this crystal a direct gap of only 0.36 eV, so the permittivity is a rough one, from a coarse k-mesh that avoids the points of high symmetry.", "VASP then ran HSE06 on two of the defect's structures and on the perfect cell, with the atoms held. Those are the states that were stable in r²SCAN or might become so, and the hybrid hasn't tested any other charge. The valence-band top is the perfect cell's highest level, moved by r²SCAN's step from its k-point to the true top, and the gap of 1.2 eV is HSE06's by our DFT code. These values leave out spin–orbit coupling, which narrows the ground state's gap by 0.02 eV.", "As the Fermi level rises through the gap, the defect's charge goes from 0 to −1. (0/−1) is shallow: no deeper state of its hole was found, and a hydrogen-like model with a calculated band mass of 0.66 free-electron masses binds it by roughly 0.051 eV. No positive state was found to be stable in the gap.", "Counting from the valence-band top, the study from r²SCAN's energies, in the same gap, has (0/−1) shallow, about 0.051 eV from the valence-band top by a hydrogen-like model.", "At a charge of −1, its 4 nearest S (at first 2.30 Å away) move about 0.05 Å inwards.", "In HSE06 some of the charge is in a band at a charge of 0, so that state is left out.", "These further numbers aren't settled. A state at a charge of 0 isn't counted, since some of the charge is in a band. If it is counted, then by HSE06's own states, at 0 and −1, (0/−1) lies 0.06 eV above the valence-band top. The energy of so spread a hole depends on the cell. At its one k-point, the perfect crystal's highest filled level lies 0.14 eV below the valence-band top, and the hole gains up to 0.10 eV by exchange with itself.", "Another form of this crystal is 2 meV per atom lower, so this one may be unstable to a distortion that this supercell can't hold."]}, "run_times": {"this_property": ["Our DFT code, r²SCAN single point (16 atoms, 36 k-points): 14 s on 4 vCPUs (AMD EPYC).", "Our DFT code, HSE06 single point with band energies (16 atoms, 54 k-points, bands at 1 k-point): 3.7 min on 16 vCPUs (AMD EPYC).", "Our DFT code, r²SCAN single point with band energies (16 atoms, 64 k-points, bands at 4 k-points): 24 s on 4 vCPUs (AMD EPYC).", "Our DFT code, r²SCAN DFPT permittivity and Born charges with their ground state (16 atoms, 36 k-points): 5.1 min on 16 vCPUs (AMD EPYC).", "Our DFT code, r²SCAN DFPT Γ-point phonons with their ground state (16 atoms, 36 k-points): 39 min on 16 vCPUs (AMD EPYC).", "pydefect, finite-size charge corrections, 6 runs: 2 to 3 s each on 4 vCPUs, summing to 13 s.", "Its runs, timed or not, include those on the perfect crystal, and the semilocal search for the defect's structures."]}}